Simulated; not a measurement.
{"formula": "CaUO3", "space_group": "Pmma", "property": "effective masses", "method": {"name": "r²SCAN+U without spin–orbit coupling or phonons, as the bare bands' conductivity masses, averaged over each edge's carriers at 300 K", "program": "The DFT code and BoltzTraP2 26.3.1"}, "notes": ["A carrier's mass is the harmonic mean over directions.", "The distance to the next band is the least at one k-point, among the states within 0.1 eV of the edge.", "The moments are held in their order, which a real crystal may have lost at 300 K. Another order, even of nearly the same energy, can halve or double a heavy mass.", "These masses can depend strongly on the U, and with the same U two codes differed by a quarter in one of our tests. Real carriers in such a crystal may hop as small polarons, which are left out.", "In reality an actinide's 5f bands are much changed by spin–orbit coupling and by correlation, which are left out, so the figures for any edge that is made of them are only a rough guide.", "The remaining notes are on the crystal's structure and ground state.", "The ground state's moments on uranium are the spins alone, without the orbital moments that spin–orbit coupling brings. The real moments on uranium, and their order, may be quite different, or they may vanish.", "In our tests on UO₂, CeO₂ and CeF₃, the gap in r²SCAN+U was about 1 to 3 eV too narrow (against the measured gaps in Chen and Kaltsoyannis, J. Phys. Chem. C 126, 11426, 2022; Lukens et al., Chemical Science, 2023; and Itoh et al., Journal of Luminescence, 2009).", "With spin–orbit coupling a gap in r²SCAN+U is usually too narrow, so it needn't be nearer the real one than the gap without.", "r²SCAN+U can choose the wrong magnetic order, or give one to a crystal that really has none."], "caution": "Some of these results are doubtful; see the notes after them.", "structure": {"cell": {"a": 7.44, "b": 3.794, "c": 5.548}, "sites": [["Ca", "2a", 0, 0, 0], ["U", "2f", 0.25, 0.5, 0.4596], ["O", "2e", 0.25, 0, 0.2469], ["O", "4j", 0.047, 0.5, 0.7369]], "relaxed_in": "r²SCAN+U (U = 1 eV on uranium)", "starting_structure": "a calculated one from the Alexandria database"}, "values": {"electron_mass_mₑ": 0.99, "electron_masses_by_direction_mₑ": {"along a": 0.74, "along b": 1.1, "along c": 1.4}, "electron_density_of_states_mass_mₑ": 1.0, "effective_density_of_conduction_states_at_300_K_per_cm3": 2.5e+19, "distance_to_the_next_conduction_band_of_its_spin_eV": 0.35, "hole_mass_mₑ": 21, "hole_masses_by_direction_mₑ": {"along b": 14, "along a": 22, "along c": 39}, "hole_density_of_states_mass_mₑ": 17, "effective_density_of_valence_states_at_300_K_per_cm3": 1.8e+21, "distance_to_the_next_valence_band_of_its_spin_eV": 0.0}, "ground_state": {"method": "r²SCAN+U", "program": "dft", "energy_above_hull_meV_per_atom": 87, "magnetic_order": "antiferromagnetic"}, "notes_on_the_results": {"notes": ["The gap of these bands, 1.34 eV, is well under HSE06's, 2.29, so their edges may be other states than the real ones, or have other shapes.", "The magnetic cell is twice as large as the crystal's primitive cell. That folds the bands, so the next band can be the same one, brought from another wavevector."], "on_the_method": {"known_error": "We have no test on magnets or on bands as narrow as its holes', whose masses depend strongly on the functional and the U, and whose real carriers often hop as small polarons."}}, "run_times": {"this_property": ["r²SCAN+U single point with band energies, 5 runs (20 atoms, 128 k-points, spin-polarised): from 46 s (bands at 39 k-points) to 3.1 min (bands at 124 k-points) on 16 vCPUs, summing to 7.5 min.", "BoltzTraP2, band interpolation and Boltzmann transport (20 atoms, 12 bands, 277 irreducible k-points): 6 s on 4 vCPUs (AMD EPYC).", "Together these used 2.0 vCPU-hours."]}}